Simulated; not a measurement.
{"formula": "Sc2ZrRh3", "space_group": "P4/mmm", "property": "relaxed structure and formation energy", "method": {"name": "r²SCAN", "program": "dft", "known_error": "On alloys and other crystals with few anions or none in our tests, it missed measured formation enthalpies by 0.05 eV per atom and volumes by 1.5% on average. Its competing phases and elements may have used any of our builds. Put on one zero, their energies agreed within 0.13 meV per atom in nine of ten, but about one magnetic run in fifty ended in another state."}, "notes": ["A learned potential took the relaxation's first steps, and DFT finished it. No distortion of lower symmetry was looked for, except any that an order of spins or orbitals brings, so the crystal may be unstable against one.", "The hull is built from a list of measured and predicted phases of these elements, in the same method. Most of those were relaxed by a learned potential and then loosely by DFT, which in a few left the potential's cell as it was.", "In our tests the cohesive energies of 22 transition metals missed by 0.4 eV per atom on average, and a compound carries its elements' errors in proportion.", "The states at the Fermi level are averaged over about 0.1 eV.", "A label such as Rh1 counts that element's sites, in the structure's order.", "The formation energy is relative to hcp Sc (ferromagnetic in r²SCAN, unlike the real metal; the moments lower that metal by about 40 meV per Sc atom), ω-Zr (lower in r²SCAN than its usual form) and fcc Rh.", "Our list of phases has no other structure of this formula, so none was compared."], "values": {"formation_energy_eV_per_atom": -0.982, "energy_above_hull_meV_per_atom": 25, "cohesive_energy_eV_per_atom": 5.99, "band_gap_eV": 0.0, "states_at_fermi_level_per_eV_per_atom": 0.64, "unenhanced_sommerfeld_coefficient_mJ_per_K2_per_mol_of_atoms": 1.52, "density_g_per_cm3": 7.97, "volume_Å3_per_atom": 17.0, "magnetic_order": "none", "dimensions_of_bonding": 3, "is_polar": false, "nearest_neighbours_Å": {"Sc–Rh": 2.79, "Zr–Rh": 2.8}, "neighbours": {"Sc": "8 Rh (4 at 2.79 and 4 at 2.83 Å), 5 Sc (1 at 3.18 and 4 at 3.23 Å) and 1 Zr at 3.28 Å", "Zr": "8 Rh at 2.80 Å, 4 Zr at 3.23 Å and 2 Sc at 3.28 Å", "Rh1": "8 Sc at 2.79 Å and 6 Rh (4 at 3.23 and 2 at 3.26 Å)", "Rh2": "4 Zr at 2.80 Å, 4 Sc at 2.83 Å and 6 Rh (5 at 3.23 and 1 at 3.26 Å)"}, "lowest_mixture_of_other_formulas": [{"formula": "ScRh", "space_group": "Pm-3m", "share_of_atoms": 0.667, "formation_energy_eV_per_atom": -1.075, "structure_is_from": "the Materials Project"}, {"formula": "ZrRh", "space_group": "Pnma", "share_of_atoms": 0.333, "formation_energy_eV_per_atom": -0.871, "structure_is_from": "the Materials Project"}], "energy_above_that_mixture_meV_per_atom": 25}, "structure": {"cell": {"a": 3.235, "c": 9.748}, "sites": [["Sc", "2g", 0, 0, 0.3369], ["Zr", "1a", 0, 0, 0], ["Rh", "1d", 0.5, 0.5, 0.5], ["Rh", "2h", 0.5, 0.5, 0.1659]], "relaxed_in": "r²SCAN", "before_relaxation": {"source": "a calculated one from the Alexandria database", "space_group": "P4/mmm", "cell": {"a": 3.289, "c": 9.608}, "sites": [["Sc", "2g", 0, 0, 0.3374], ["Zr", "1a", 0, 0, 0], ["Rh", "1d", 0.5, 0.5, 0.5], ["Rh", "2h", 0.5, 0.5, 0.1655]]}}, "notes_on_the_results": {"notes": ["No lower state came from starting with parallel or opposed spins."]}, "run_times": {"relaxation_and_ground_state": ["The learned potential PET-MAD, first guess at the structure, which DFT may not use (6 atoms): 13 s on 4 vCPUs (AMD EPYC).", "r²SCAN single point, 14 runs: from 6 s (6 atoms, 324 k-points, light settings) to 29 s (12 atoms, 162 k-points, spin-polarised, light settings) on 4 vCPUs, summing to 3.4 min.", "r²SCAN relaxation (6 atoms, 384 k-points, 5 steps): 11 s on 4 vCPUs (AMD EPYC).", "r²SCAN relaxation (6 atoms, 864 k-points, 5 steps): 7 s on 16 vCPUs (AMD EPYC).", "r²SCAN single point with band energies (6 atoms, 432 k-points, bands at 205 k-points): 21 s on 4 vCPUs (Intel Xeon).", "Together these used 18 vCPU-minutes."]}}